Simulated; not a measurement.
{"step": "SiH2Cl2* → SiHCl2* + H*", "covered_by": "(EtCp)*, 5 in the cell, or 3.4 a nm²", "abbreviations": {"EtCp": "ethylcyclopentadienyl, C7H9"}, "face": "CoSi₂(111)", "about": "Part of a network of reactions for the thermal atomic layer deposition of CoSi2 on itself. The slab was cut from the crystal at rev-vdW-DF2's lattice (a = 5.349 Å), and is 10.7 Å thick, with its lowest 50% of atoms held and Si outermost. In rev-vdW-DF2 it had the lowest surface energy of 18 endings of 9 low-index faces that aren't polar, each in its smallest cell, at chemical potentials midway between those of the film's equilibria with its two neighbouring solids. In rev-vdW-DF2's tests of this slab with Cl, CO and an adatom, a finer k-mesh than the energies' moved an energy of adsorption by up to 0.02 eV (1.6%), a wider cell (where the site was the same) by 0.01 eV (1.2%), and more held layers by 0.09 eV (7.5%), where the percentages are of those energies' mean size.", "method": "Plane-wave PAW DFT in our DFT code. rev-vdW-DF2 made the structures and vibrations, from starts that learned potentials proposed, and r²SCAN+rVV10, optB88-vdW and RPBE are single points on those structures. optB88-vdW is close kin to rev-vdW-DF2, so their agreement shows little. RPBE has no dispersion, so it binds large fragments too weakly, to the slab and to each other. A star marks what is adsorbed. Energies are electronic, with no zero-point energy unless they say so. PET-MAD ran with D3 dispersion. The slab is Co48Si96, with its lowest 72 atoms held, in a cell of 1.49 nm² by 30 Å, with a dipole correction. Its k-mesh is 2×2 shifted for structures and 3×3 shifted for energies, which are extrapolated from a Gaussian smearing of 0.2 eV. Each energy had a search for lower electronic states. rev-vdW-DF2's also tested for a magnet, and the other methods have spin only where it found one. In a bond or a structure the slab's atoms are marked (s) and the layer's (l), and z is from the slab's highest atom under the layer alone. Atoms count as bonded within 1.22 times the sum of their covalent radii plus 0.1 Å, and hollows of different stacking aren't told apart. Wavenumbers are with the slab held still, so by the reduced mass the stretch of a bond to one of its atoms is too low, by up to about half where that atom is much the lighter. The layer is held still too, so the stretch of a heavy atom's bond to one of its light atoms can be several times too low. The layer's copies are spectators, and whatever the equation names is added to them. Every structure has that same count, which stay whole on the slab but are arranged anew, and its energy is taken against the layer alone, as its own search arranged it, which needn't be the lowest way. What is added can squeeze the spectators into the rest of a small cell, which can cost more than on a wide face at this coverage. Only a metal atom that is added, bare or in a complex, may bond to spectators, and not if one of its ligands is their like. Any other bond to one counts as another species, and so as another step. Whether such a layer would form, or last at a process's temperature, isn't tested here. Each reactant and product is at its lowest found, in a cell of its own with the whole layer. But SiH2Cl2* was sought by landing the free molecule, so a lower form may lie behind a barrier. A path may pass through such a form, and the values still count from the given one.", "the_layer_alone_in_rev-vdW-DF2": {"copies_by_their_bonds": {"C to 1 Co and 1 Si (×2); C to 1 Si": 1, "C to 1 Co and 1 Si; C to 1 Si (×2)": 1, "C to 1 Co; C to 1 Co and 1 Si; C to 1 Si": 1, "C to 1 Co; C to 1 Si (×2)": 1, "C to 1 Si": 1}}, "search": "The learned potential PET-MAD began 18 scans and 40 guesses with the bonds half made, tried tops in 176 further arrangements of the spectators, and refined the lowest. DFT tried 2 of its lowest paths, and a lower one may exist. Moves between sites, of the spectators too, are taken to be faster than the step.", "known_errors": ["Against 15 barriers of small molecules on Ru, Rh, Ir and NiAl, derived from measurements (three are those of functionals that match molecular beams, one of them RPBE), the mean absolute error was 0.41 eV (46% of the mean size) in rev-vdW-DF2, 0.50 (55%) in r²SCAN+rVV10, 0.35 (39%) in optB88-vdW and 0.16 (18%) in RPBE. On average rev-vdW-DF2 put the 7 from the gas 0.56 eV (77%) too low, the 5 splittings on the surface 0.29 eV (31%) too low and the 3 recombinations 0.28 eV (22%) too high. In rev-vdW-DF2, 29 differences between them of over 0.2 eV (0.87 on average) were 58% off, and 86% had the right sign. So rev-vdW-DF2 missed our pass mark (0.2 eV and 25%, with differences under 50% off and 85% right in sign). RPBE met it. Trends between faces are barely tested. No measured case had a halogen, a precursor or a large ligand, or was on Mo or a silicide.", "That check is of clean faces. Among spectators only two values were checked, water's binding among O on Ru and CO's barrier to burning among O on Rh (with 0.44 of a layer, against the measured 0.5), and the mean absolute error was 0.18 eV (20% of the mean size) in rev-vdW-DF2, 0.33 (37%) in r²SCAN+rVV10, 0.18 (21%) in optB88-vdW and 0.27 (30%) in RPBE. These are too few for a pass.", "A lower arrangement may exist. A fragment that is no step's reactant has seldom had such a start.", "Of 161 random states and tops on covered faces, a search twice as long from another seed found one lower by over 0.1 eV for 29 (18%), by 1.12 eV at most, and only a higher one for 25. It found one for 1 of the 2 that had none.", "In 14 random cases with no spin in the narrower cells, VASP's r²SCAN+rVV10 gave the saddles' heights over their two ends within 0.008 eV of this program's on average (1.0% of their mean size), and 0.04 eV at worst."], "outcome": "The top is a saddle that was converged on DFT's forces, with a negative curvature along its mode. DFT relaxations from its two sides gave the structures before and after it. Those could stop at 0.05 eV/Å, so either may be a shelf and no true minimum. It's the highest point of a path of several stages, not all of which DFT followed. The reactants are still whole on both sides of this saddle, so it only changes how they're bound. ", "top_above_the_reactants_eV": {"covered": {"rev-vdW-DF2": 1.01, "r²SCAN+rVV10": 1.07, "optB88-vdW": 0.7, "RPBE": 0.82, "range": "0.37 eV, 41% of their mean size (0.37 eV without RPBE)"}, "clean": {"rev-vdW-DF2": 0.35, "r²SCAN+rVV10": 0.26, "optB88-vdW": 0.4, "RPBE": 0.36}}, "top_above_the_free_molecule_eV": {"covered": {"r²SCAN+rVV10": 0.66, "optB88-vdW": 0.17, "RPBE": 1.07, "signs": "agree"}, "clean": {"rev-vdW-DF2": -0.01, "r²SCAN+rVV10": -0.1, "optB88-vdW": -0.04, "RPBE": 0.55}}, "top_above_the_products_eV": {"covered": {"rev-vdW-DF2": 1.81, "r²SCAN+rVV10": 2.15, "optB88-vdW": 1.45, "RPBE": 0.97, "range": "1.18 eV, 74% of their mean size (0.70 eV without RPBE)"}, "clean": {"rev-vdW-DF2": 1.39, "r²SCAN+rVV10": 1.54, "optB88-vdW": 1.28, "RPBE": 1.13}}, "reaction_energy_eV": {"covered": {"rev-vdW-DF2": -0.8, "r²SCAN+rVV10": -1.08, "optB88-vdW": -0.75, "RPBE": -0.15, "range": "0.93 eV, 134% of their mean size (0.33 eV without RPBE)", "signs": "agree"}, "clean": {"rev-vdW-DF2": -1.04, "r²SCAN+rVV10": -1.28, "optB88-vdW": -0.88, "RPBE": -0.76}}, "rise_of_the_top_from_the_clean_face_eV": {"r²SCAN+rVV10": 0.77, "optB88-vdW": 0.2, "RPBE": 0.52, "signs": "agree"}, "rates": {"about": "By transition-state theory, at kT/h over the highest in free energy of the top and the two sides, with no tunnelling, diffusion or count of equivalent paths. Where two fragments meet, a constant is per site, and is to be multiplied by both coverages. The adsorbate's atoms vibrate harmonically on a rigid slab, with imaginary modes and those under 50 cm⁻¹ raised to that, which understates the entropy of what is loosely bound. They leave out the layer's own vibrations and the entropy of its arrangements.", "°C": [200, 300, 400], "forward": {"rev-vdW-DF2_zero_point_change_to_the_top_eV": -0.04, "rev-vdW-DF2_prefactor_over_the_top_at_300_°C_per_s": "1.4e+11", "log10_rate_constant_per_s": {"rev-vdW-DF2": [0.8, 2.6, 3.9], "r²SCAN+rVV10": [0.1, 2.1, 3.4], "optB88-vdW": [4.1, 5.3, 6.2], "RPBE": [2.8, 4.3, 5.3], "range": [4.0, 3.2, 2.8], "range_without_RPBE": [4.0, 3.2, 2.8]}}, "backward": {"rev-vdW-DF2_zero_point_change_to_the_top_eV": -0.01, "rev-vdW-DF2_prefactor_over_the_top_at_300_°C_per_s": "5.0e+12", "log10_rate_constant_per_s": {"rev-vdW-DF2": [-6.5, -3.2, -0.8], "r²SCAN+rVV10": [-10.1, -6.1, -3.3], "optB88-vdW": [-2.7, 0.0, 1.9], "RPBE": [2.4, 4.2, 5.5], "range": [12.5, 10.3, 8.8], "range_without_RPBE": [7.4, 6.1, 5.2]}}, "from_the_gas": {"about": "Of an ideal gas that is trapped at every collision, and then either leaves or takes this step, on 15 sites a nm². It assumes a free way to where the path begins, which may be a ready hole in the layer, so the real chance may be orders of magnitude lower.", "collisions_per_site_and_s_at_10_Pa": [8000.0, 7300.0, 6700.0], "log10_chance_per_collision_if_the_way_in_is_free": {"rev-vdW-DF2": [-11.5, -10.3, -9.3], "r²SCAN+rVV10": [-12.0, -10.6, -9.6], "optB88-vdW": [-6.7, -6.3, -5.9], "RPBE": [-16.3, -14.2, -12.7], "range": [9.6, 7.9, 6.8], "range_without_RPBE": [5.3, 4.3, 3.7]}}}, "in_rev-vdW-DF2": {"apart": {"SiH2Cl2*": "it lies clear of the slab", "SiHCl2*": "Si to 1 Co and 2 Si", "H*": "H to 1 Co and 1 Si"}, "along_the_path": {"before": {"eV_against_the_top_on_the_structures_mesh": -0.5, "parting_Si2–H4_Å": 1.48, "bonded": "it lies clear of the slab"}, "top": {"eV_against_the_top_on_the_structures_mesh": 0.0, "parting_Si2–H4_Å": 1.55, "bonded": "no bond to the slab"}, "after": {"eV_against_the_top_on_the_structures_mesh": -0.61, "parting_Si2–H4_Å": 2.0, "bonded": "Si to 1 Co and 1 Si; H to 1 Co and 1 Si"}}, "at_the_top": {"bonds_to_the_slab_Å": "none, and the nearest contact is 1.85 Å", "own_bonds_Å": {"Cl1–Si2": 2.03, "Si2–H3": 1.47, "Si2–H4": 1.55, "Si2–Cl5": 2.1}, "bader_charge_e": -0.1, "bader_charges_e": {"Cl1": -0.75, "Si2": 2.61, "H3": -0.62, "H4": -0.59, "Cl5": -0.74}, "work_function_eV": {"the_layer_alone": 3.71, "with_it": 4.15}, "wavenumbers_cm-1": "21i 58 81 110 122 179 197 443 548 552 685 772 822 1625 2248", "to_the_nearest_spectators_Å": ["H3–C(l) 2.31", "Si2–H(l) 2.62", "Cl5–H(l) 3.06"], "structure_Å": "Cl1 0.00 0.00 2.43; Si2 1.09 -1.72 2.44; H3 2.54 -1.45 2.52; H4 0.71 -2.63 1.25; Cl5 0.58 -2.72 4.21; C(l) 4.79 -0.96 2.65; H(l) 1.94 -4.20 2.54; H(l) -2.07 -3.76 5.33"}}, "notes": ["Some of the clean face's values are from a cell of another width.", "On the clean face, the saddle's mode hardly changes the reacting Si–H distance, so it's mainly another motion, such as a turn, a slide or an approach to the slab.", "In RPBE the reactant lies above the free molecule at this structure, so barriers and rates from that state mean little there."], "run_times": ["a search for a fragment's layers with the learned potential PET-MAD (272 atoms): 11,290 s on 16 vCPUs (AMD EPYC).", "anneals by molecular dynamics, and relaxations with a learned potential, and not DFT (224 atoms): 123 s on one shared H100.", "relaxations with a learned potential, and not DFT (224 atoms): 2 s on one shared H100.", "rev-vdW-DF2 relaxation of a slab in our DFT code, 4 runs (224 atoms): 333 to 843 s each on 16 vCPUs (AMD EPYC, Intel Xeon).", "rev-vdW-DF2 single point on a slab in our DFT code, with a search for lower electronic states, 3 runs (224 to 229 atoms): 294 to 541 s each on 32 vCPUs (AMD EPYC, Intel Xeon).", "a search for a fragment's poses with the learned potential PET-MAD (149 atoms): 615 s on 16 vCPUs (AMD EPYC).", "a search for a step's saddles with the learned potential PET-MAD, 2 runs (149 to 229 atoms): 3,892 to 7,564 s each on 16 vCPUs (AMD EPYC, Intel Xeon).", "a search for a fragment's poses among spectators with the learned potential PET-MAD (229 atoms): 1,510 s on 16 vCPUs (AMD EPYC).", "rev-vdW-DF2 search for a saddle and its ends in our DFT code, with the learned potential PET-MAD choosing the steps (229 atoms): 3,029 s on 16 vCPUs (Intel Xeon).", "r²SCAN+rVV10 single point on a slab in our DFT code, with a search for lower electronic states, 2 runs (224 to 229 atoms): 232 to 239 s each on 32 vCPUs (AMD EPYC).", "optB88-vdW single point on a slab in our DFT code, with a search for lower electronic states, 2 runs (224 to 229 atoms): 65 to 71 s each on 32 vCPUs (AMD EPYC).", "RPBE single point on a slab in our DFT code, with a search for lower electronic states, 2 runs (224 to 229 atoms): 40 to 120 s each on 32 vCPUs (AMD EPYC, Intel Xeon).", "rev-vdW-DF2 single point on a slab in our DFT code, with a search for lower electronic states (224 atoms): 77 s on 16 vCPUs (Intel Xeon).", "rev-vdW-DF2 force constants of an adsorbate by finite differences in our DFT code (229 atoms): 1,111 s on 16 vCPUs (AMD EPYC)."]}